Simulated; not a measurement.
{"formula": "K4La3NpSe8", "space_group": "R-3m", "property": "band gap", "method": {"name": "HSE06, without phonons or spin–orbit coupling", "program": "dft", "known_error": "We have no test on such magnets, and in our tests on four magnetic dioxides of actinides HSE06 missed the measured gap by 0.3 eV on average."}, "notes": ["Whether the gap is direct is left open, since the calculated cell is nearly 4 copies of a smaller one, whose bands it folds together.", "Spin–orbit coupling, which is left out, splits a partly filled f shell, and may change this gap markedly.", "The remaining notes are on the crystal's structure and ground state.", "A partly filled 5f shell has several states in r²SCAN, and a calculation can end in one that is up to 0.1 eV per atom above the lowest, with another gap and another ranking of the magnetic orders.", "The ground state's moments on neptunium are the spins alone, without the orbital moments that spin–orbit coupling brings. The real moments on neptunium, and their order, may be quite different, or they may vanish.", "r²SCAN puts the filled 5f levels of neptunium too high and the empty ones too low, so the real gap may be much wider than r²SCAN's.", "r²SCAN+rVV10 can choose the wrong magnetic order, or give one to a crystal that really has none."], "caution": "The crystal's structure or ground state is in some doubt; see the notes after the results.", "structure": {"cell": {"a": 8.78, "c": 22.6}, "sites": [["K", "3a", 0, 0, 0], ["K", "9e", 0.5, 0, 0], ["La", "9d", 0.5, 0, 0.5], ["Np", "3b", 0, 0, 0.5], ["Se", "6c", 0, 0, 0.239], ["Se", "18h", 0.1643, 0.8357, 0.5714]], "relaxed_in": "r²SCAN+rVV10", "starting_structure": "a calculated one from the Alexandria database"}, "values": {"band_gap_eV": 2.05, "gap_type": null, "least_direct_gap_eV": null, "band_gap_with_spin_orbit_eV": null}, "ground_state": {"method": "r²SCAN+rVV10", "program": "dft", "energy_above_hull_meV_per_atom": 1, "band_gap_eV": 1.24, "band_gap_with_spin_orbit_eV": 1.01, "magnetic_order": "ferromagnetic", "kind_of_order_is_decided_in_this_method": false}, "notes_on_the_results": {"notes": ["HSE06 with spin–orbit coupling isn't set up here for magnets. The change that the coupling makes in r²SCAN+rVV10 would leave a gap of 1.82 eV, but what it does to this partly filled shell there needn't hold in HSE06.", "The remaining notes are on the crystal's structure and ground state.", "The magnetic order is undecided, since the lowest states are too close to rank with confidence. The spins lie 8.8 Å or more apart and hardly couple, so they would be paramagnetic at all but the lowest temperatures.", "The gap depends on the order: in r²SCAN+rVV10 and on the same k-points, another state, with opposed spins and no net moment, has a gap that is 0.11 eV wider.", "A run with spin–orbit coupling can settle in several states, so it was started both afresh and from the saved density of a run without the coupling. The start from the density gives the values with the coupling, since it ended 333 meV per Np atom below the fresh start, which had a gap of 0.26 eV. These starts can't rule out a still lower state. Each run that read the density was on the DFT code, and its time includes a repeat of the run that saved it."]}, "run_times": {"this_property": ["HSE06 single point with band energies (16 atoms, 16 k-points, bands at 2 k-points, spin-polarised): 8.3 min on 16 vCPUs (Intel Xeon).", "HSE06 single point with band energies (16 atoms, 16 k-points, bands at 2 k-points, spin-polarised): 3.3 min on 32 vCPUs (Intel Xeon).", "PBEsol+U single point, 2 runs (16 atoms, 9 k-points, spin-polarised): 21 to 97 s each on 4 vCPUs (Intel Xeon).", "PBEsol+U search for the lowest filling of the orbitals (16 atoms, 9 k-points, spin-polarised, light settings): 59 s on 4 vCPUs (Intel Xeon).", "Together these used 4.2 vCPU-hours."]}}